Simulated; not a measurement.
{"formula": "Nb9O21(PO4)", "space_group": "I-4", "property": "elastic stiffness", "method": {"name": "r²SCAN, from the stresses under small strains with the atoms relaxed, at 0 K", "program": "dft", "known_error": "In our tests of r²SCAN on semiconductors and insulators without moments, the bulk modulus was typically 6% from the measured one (167 crystals), and the shear modulus 4%, mostly too high (57)."}, "notes": ["The remaining notes are on the crystal's structure and ground state.", "The gap in r²SCAN is typically 20 to 30% too narrow, by our tests."], "caution": "Some of these results are doubtful; see the notes after them.", "structure": {"cell": {"a": 15.671, "c": 3.823}, "sites": [["Nb", "2a", 0, 0, 0], ["Nb", "8g", 0.1093, 0.2181, -0.0068], ["Nb", "8g", 0.1131, 0.6709, -0.0036], ["P", "2c", 0, 0.5, 0.25], ["O", "2b", 0, 0, 0.5], ["O", "8g", 0.0106, 0.7198, -0.0097], ["O", "8g", 0.0508, 0.4352, 0.469], ["O", "8g", 0.053, 0.116, -0.0023], ["O", "8g", 0.1128, 0.252, 0.4912], ["O", "8g", 0.1554, 0.3553, -0.0095], ["O", "8g", 0.1753, 0.7799, 0.0175]], "relaxed_in": "r²SCAN", "starting_structure": "a measured one from the Crystallography Open Database"}, "values": {"bulk_modulus_GPa": null, "shear_modulus_GPa": null, "young_modulus_GPa": null, "poisson_ratio": null, "elastically_stable": null, "elastic_constants_GPa": null, "density_g_per_cm3": 4.48}, "ground_state": {"method": "r²SCAN", "program": "dft", "energy_above_hull_meV_per_atom": 0, "magnetic_order": "none"}, "notes_on_the_results": {"notes": ["A strain of about 1% moves atoms by up to 0.17 Å, too far for the stresses to be taken as linear in it, so there are no reliable elastic constants. The crystal is very soft along that motion, or unstable. Atoms of the site Nb1, counting that element's sites in the structure's order, move furthest, one of them roughly along c, under the strain ε₃ = +1%, ε₄ = +1.5%, ε₆ = +1.5% (x along a and y in the plane of a and b).", "A linear fit to the stresses all the same gives, in GPa, C₁₁ = 285, C₁₂ = 87.4, C₁₃ = 117, C₃₃ = 319, C₄₄ = 52.8, C₆₆ = 130, C₁₆ = −60.5 (atoms relaxed under strains of about 1%, x along a and y in the plane of a and b). Hill's mean of those gives a bulk modulus of 169 GPa and a shear modulus of 76.4 GPa. These numbers may be far off, and don't count as results."]}, "run_times": {"this_property": ["r²SCAN relaxation in a fixed cell for the elastic constants, 4 runs (35 atoms, 40 k-points): from 74 s to 2.0 min (both of those: 9 steps) on 16 vCPUs (AMD EPYC), summing to 6.6 min."]}}